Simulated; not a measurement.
{"step": "SiH2Cl2* → SiH2Cl* + Cl*", "covered_by": "O*, 23 in the cell, or 17.0 a nm²", "face": "Mo₃Si(110)", "about": "Part of a network of reactions for the thermal atomic layer deposition of Mo3Si on itself. The slab was cut from the crystal at rev-vdW-DF2's lattice (a = 4.891 Å), and is 6.7 Å thick, with its lowest 44% of atoms held and Si outermost. In rev-vdW-DF2 it had the lowest surface energy of 15 endings of 5 low-index faces that aren't polar, each in its smallest cell, at chemical potentials midway between those of the film's equilibria with its two neighbouring solids. In rev-vdW-DF2's tests of this slab with Cl, CO and an adatom, a finer k-mesh than the energies' moved an energy of adsorption by up to 0.008 eV (0.5%), a wider cell (where the site was the same) by 0.005 eV (0.3%), and more held layers by 0.05 eV (3.1%), where the percentages are of those energies' mean size.", "method": "Plane-wave PAW DFT in our DFT code. rev-vdW-DF2 made the structures and vibrations, from starts that learned potentials proposed, and r²SCAN+rVV10, optB88-vdW and RPBE are single points on those structures. optB88-vdW is close kin to rev-vdW-DF2, so their agreement shows little. RPBE has no dispersion, so it binds large fragments too weakly, to the slab and to each other. A star marks what is adsorbed. Energies are electronic, with no zero-point energy unless they say so. PET-MAD ran with D3 dispersion. The slab is Mo48Si24, with its lowest 32 atoms held, in a cell of 1.35 nm² by 27.5 Å, with a dipole correction. Its k-mesh is 2×2 shifted for structures and 3×3 shifted for energies, which are extrapolated from a Gaussian smearing of 0.2 eV. Each energy had a search for lower electronic states. rev-vdW-DF2's also tested for a magnet, and the other methods have spin only where it found one. In a bond or a structure the slab's atoms are marked (s) and the layer's (l), and z is from the slab's highest atom under the layer alone. Atoms count as bonded within 1.22 times the sum of their covalent radii plus 0.1 Å, and hollows of different stacking aren't told apart. Wavenumbers are with the slab held still, so by the reduced mass the stretch of a bond to one of its atoms is too low, by up to about half where that atom is much the lighter. The layer is held still too, so the stretch of a heavy atom's bond to one of its light atoms can be several times too low. The layer's copies are spectators, and whatever the equation names is added to them. Every structure has that same count, which stay whole on the slab but are arranged anew, and its energy is taken against the layer alone, as its own search arranged it, which needn't be the lowest way. What is added can squeeze the spectators into the rest of a small cell, which can cost more than on a wide face at this coverage. Only a metal atom that is added, bare or in a complex, may bond to spectators, and not if one of its ligands is their like. Any other bond to one counts as another species, and so as another step. Whether such a layer would form, or last at a process's temperature, isn't tested here. Each reactant and product is at its lowest found, in a cell of its own with the whole layer. But SiH2Cl2* was sought by landing the free molecule, so a lower form may lie behind a barrier. A path may pass through such a form, and the values still count from the given one.", "the_layer_alone_in_rev-vdW-DF2": {"copies_by_their_bonds": {"O to 2 Mo and 1 Si": 15, "O to 1 Mo and 1 Si": 3, "O to 2 Si": 2, "O to 1 Mo and 2 Si": 1, "O to 4 Mo and 1 Si": 1, "O to 3 Mo and 1 Si": 1}, "copies_under_a_slab_atom": 3, "it_rebuilds_the_face": "It moves atoms of the slab by up to about 1.2 Å."}, "search": "The learned potential PET-MAD began 36 scans and 80 guesses with the bonds half made, tried tops in 64 further arrangements of the spectators, and refined the lowest.", "known_errors": ["Against 15 barriers of small molecules on Ru, Rh, Ir and NiAl, derived from measurements (three are those of functionals that match molecular beams, one of them RPBE), the mean absolute error was 0.41 eV (46% of the mean size) in rev-vdW-DF2, 0.50 (55%) in r²SCAN+rVV10, 0.35 (39%) in optB88-vdW and 0.16 (18%) in RPBE. On average rev-vdW-DF2 put the 7 from the gas 0.56 eV (77%) too low, the 5 splittings on the surface 0.29 eV (31%) too low and the 3 recombinations 0.28 eV (22%) too high. In rev-vdW-DF2, 29 differences between them of over 0.2 eV (0.87 on average) were 58% off, and 86% had the right sign. So rev-vdW-DF2 missed our pass mark (0.2 eV and 25%, with differences under 50% off and 85% right in sign). RPBE met it. Trends between faces are barely tested. No measured case had a halogen, a precursor or a large ligand, or was on Mo or a silicide.", "That check is of clean faces. Among spectators only two values were checked, water's binding among O on Ru and CO's barrier to burning among O on Rh (with 0.44 of a layer, against the measured 0.5), and the mean absolute error was 0.18 eV (20% of the mean size) in rev-vdW-DF2, 0.33 (37%) in r²SCAN+rVV10, 0.18 (21%) in optB88-vdW and 0.27 (30%) in RPBE. These are too few for a pass.", "A lower arrangement may exist. A fragment that is no step's reactant has seldom had such a start.", "Of 161 random states and tops on covered faces, a search twice as long from another seed found one lower by over 0.1 eV for 29 (18%), by 1.12 eV at most, and only a higher one for 25. It found one for 1 of the 2 that had none.", "In 14 random cases with no spin in the narrower cells, VASP's r²SCAN+rVV10 gave the saddles' heights over their two ends within 0.008 eV of this program's on average (1.0% of their mean size), and 0.04 eV at worst."], "outcome": "Its barrier is unknown, which doesn't show that the step is slow. The search with the potential found no path from these reactants to these products. That may mean that the layer leaves it no room or reacts with it, or only that the search failed.", "reaction_energy_eV": {"covered": {"r²SCAN+rVV10": -1.85, "optB88-vdW": -2.04, "RPBE": -1.21, "signs": "agree"}, "clean": {"rev-vdW-DF2": 0.11, "r²SCAN+rVV10": 0.23, "optB88-vdW": 0.04, "RPBE": 0.17}}, "notes": ["SiH2Cl2* is bound differently on the clean face (Si to 2 Mo and 2 Si; H to 1 Mo (×2)), so the two faces' values are of unlike states."], "doubts": ["Some of these results are doubtful; see the notes after them."], "notes_on_the_results": {"doubts": ["SiH2Cl2*, with the layer, moves an atom of the slab by about 1.68 Å, so it doesn't simply lie on the face as that was cut.", "On PET-MAD 26 of 112 starts of SiH2Cl2* broke up, so it may split where it reaches the slab, as most of those starts put it in a ready hole in the layer. Its state is only the lowest that stayed whole.", "In rev-vdW-DF2 2 of 3 starts of SiH2Cl2* on the clean face didn't stay as they were. The lowest of those became SiHCl2* + H*, 0.31 eV above the given state, which may be short-lived.", "In rev-vdW-DF2 3 of 5 starts of Cl* didn't stay as they were. The lowest of those moved an atom of the surface by 2.0 Å, 0.07 eV below the given state, which may be short-lived.", "SiH2Cl*, with the layer, moves an atom of the slab by about 1.26 Å, so it doesn't simply lie on the face as that was cut."]}, "run_times": ["a search for a fragment's layers with the learned potential PET-MAD (104 atoms): 3,660 s on 16 vCPUs (AMD EPYC).", "anneals by molecular dynamics, and relaxations with a learned potential, and not DFT (95 atoms): 125 s on one shared H100.", "relaxations with a learned potential, and not DFT (95 atoms): 3 s on one shared H100.", "rev-vdW-DF2 relaxation of a slab in our DFT code, 4 runs (95 atoms): 105 to 137 s each on 16 vCPUs (AMD EPYC).", "rev-vdW-DF2 single point on a slab in our DFT code, with a search for lower electronic states (95 atoms): 480 s on 16 vCPUs (AMD EPYC).", "a search for a fragment's poses with the learned potential PET-MAD (77 atoms): 263 s on 16 vCPUs (AMD EPYC).", "a search for a step's saddles with the learned potential PET-MAD, 2 runs (77 to 100 atoms): 544 to 4,161 s each on 16 vCPUs (AMD EPYC, Intel Xeon).", "a search for a fragment's poses among spectators with the learned potential PET-MAD (100 atoms): 1,886 s on 16 vCPUs (Intel Xeon)."]}